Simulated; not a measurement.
{"molecule": "CFI2", "what": "The cross section and rate for the ionisation of fluorodiiodomethyl radical by electrons, with its polarisability, in the gas", "formula": "CFI2", "about": "Each species is calculated as one molecule in vacuum, in its lowest form found. Molecules are chosen to fill series, and some have never been made.", "series": ["The ions of MFI2, in the gas", "The ions of CI2X, in the gas", "The ions of CFX2, in the gas", "The ions of CFₙI2, in the gas", "The ions of CF₃₋ₙIₙ, in the gas", "The ions of CFIₙ, in the gas"], "method": {"structure": "The lowest form found of the neutral, a doublet, from starts that the learned potential OrbMol-v2 proposed. It was relaxed in ωB97X-D3(BJ), in PySCF.", "cross_section": "The binary-encounter-Bethe (BEB) model of Kim and Rudd (Phys. Rev. A 50, 3954), a formula with no fitted constant, on the binding and kinetic energies of Hartree–Fock orbitals from PySCF 2.15.1. Those are in def2-TZVP. The level with the largest share (82%) of the orbital that ωB97X-D3(BJ)'s ion lacks is moved to ωB97M-V's vertical ionisation energy, as is any that lies above that, and the others keep Hartree–Fock's energies, which are often too deep. The rates depend strongly on those levels, so they're rougher than the peak. It's the total over all the ions that a collision gives, but leaves out excitation followed by autoionisation. Orbitals of like energies are listed together. Atoms beyond Ne have that basis uncontracted, and SBKJC core potentials, after Huo and Kim (Chem. Phys. Lett. 319, 576). Ionisation from those cores is left out.", "on_G₀W₀'s_levels": "The same sum, on ωB97X-D3(BJ)'s orbitals in that basis, with their binding energies from PySCF's G₀W₀ (density-fitted, by analytic continuation), and with no level moved. Each estimates a band of the photoelectron spectrum, without spin–orbit coupling, though beyond about 20 eV a real band often breaks up into satellites. Levels that DFT puts deeper than 40 eV only keep DFT's energies, and are marked so. A level's make-up is Löwdin's, in the free atoms' orbitals. Each spin has levels of its own, which only roughly stand for the ion's multiplets.", "dipole_and_polarisability": "ωB97M-V without its VV10 term, in PySCF, with all electrons in x2c-TZVPPall and diffuse functions. The polarisability is the electronic part alone, from the dipole in small static fields."}, "checks_against_measurements": ["On 13 measured peak cross sections of main-group molecules (etchants, CO2 and halides of Si, Ga, Ge and Sn), BEB on Hartree–Fock's levels is off by a mean of 1.54 Å² (20.6%), and it misses the limits that were set beforehand (20% in values, 50% in their differences, and 85% of those with the right sign). Its mean signed error is -9.8%, and its largest is 3.71 Å². Its differences between related molecules are 38% off, and 10 of the 11 that are clearly not zero have the right sign. On those 13, BEB on G₀W₀'s levels is off by 22.7%, and misses the limits too. On 7 more (alcohols, oxides of nitrogen and C2H2), which are too few to judge, the two are off by 12.5% and 20.6%, or 16.1% and 19.5% with a rough value for SiMe4.", "The rates, and the cross sections away from the peak, aren't checked.", "On 240 measured photoelectron bands up to 20 eV, of 50 small closed-shell molecules with no metal (matched in order), G₀W₀ is off by a mean of 0.24 eV (1.6%) and at most 1.0 eV, which passes the limit of 3% that was set beforehand. On 58 measured first bands of closed shells, many with heavy atoms, G₀W₀ is off by a mean of 0.15 eV (1.3%) and at most 0.5 eV, which passes the limit of 3% that was set beforehand. Radicals' aren't checked.", "On 16 measured polarisabilities (of hydrides, halides, three metallocenes and OsO4), ωB97M-V is off by a mean of 0.31 Å³ (3.6%), which passes the limit of 6% that was set beforehand, as do its trends. It had no case like this one, so this counts as unchecked."], "vertical_ionisation_energy_eV": {"ωB97M-V": 8.18, "PBE0-D3(BJ)": 8.24, "r²SCAN-D4": 8.16, "B2GP-PLYP-D3(BJ)": 8.11, "CCSD(T)": 8.11}, "Hartree–Fock_orbitals_[binding_eV,kinetic_eV,electrons]": [[9.6, 26.4, 1, "moved to the ionisation energy"], [10.2, 14.7, 2], [10.5, 13.9, 1], [10.8, 14.4, 1], [11.3, 14.8, 2], [11.5, 14.3, 1], [12.9, 29.9, 1], [13.5, 33.8, 2], [16.9, 32.8, 1], [18.2, 41.9, 1], [19.1, 78.7, 1], [19.9, 74.4, 2], [20.7, 75.1, 1], [22.7, 62.6, 1], [23.2, 52.2, 1], [25.2, 13.7, 2], [27.3, 26.4, 1], [28.5, 34.5, 1], [45.4, 100.4, 2], [310.5, 436.4, 2], [717.0, 1013.4, 2]], "BEB_cross_section_Å²": {"10 eV": 0.223, "12 eV": 1.16, "15 eV": 3.24, "20 eV": 6.08, "30 eV": 9.6, "50 eV": 12.0, "70 eV": 12.2, "100 eV": 11.5, "200 eV": 8.78, "500 eV": 5.03, "1000 eV": 3.02}, "its_peak": {"eV": 63, "Å²": 12.3}, "BEB_rate_coefficient_for_Maxwellian_electrons_m³_per_s": {"kT = 2 eV": {"value": 5.9e-16, "with_the_methods'_highest_and_lowest_ionisation_energies": [5.9e-16, 6.1e-16]}, "kT = 3 eV": {"value": 4.1e-15, "with_the_methods'_highest_and_lowest_ionisation_energies": [4.1e-15, 4.2e-15]}, "kT = 5 eV": {"value": 2.3e-14, "with_the_methods'_highest_and_lowest_ionisation_energies": [2.3e-14, 2.3e-14]}, "kT = 10 eV": {"value": 1e-13, "with_the_methods'_highest_and_lowest_ionisation_energies": [1e-13, 1e-13]}}, "on_G₀W₀'s_levels": {"G₀W₀_levels_[binding_eV,kinetic_eV,electrons,make-up]": [[8.5, 35.1, 1, "51% I 5p, 36% C 2p"], [9.9, 15.0, 2, "100% I 5p"], [10.1, 14.3, 1, "99% I 5p"], [10.4, 14.9, 1, "99% I 5p"], [10.9, 16.0, 2, "94% I 5p"], [11.1, 17.8, 1, "85% I 5p"], [12.0, 30.7, 1, "55% I 5p, 27% C 2p"], [12.3, 38.8, 1, "51% I 5p, 23% F 2p"], [12.6, 40.1, 1, "49% I 5p, 24% F 2p"], [15.8, 43.3, 1, "30% I 5p, 27% F 2p"], [16.5, 42.2, 1, "28% I 5p, 22% F 2p"], [16.7, 69.3, 1, "73% F 2p"], [17.3, 68.9, 3, "73% F 2p"], [20.5, 62.5, 2, "50% F 2p, 25% I 5s"], [22.0, 12.8, 2, "78% I 5s, 20% C 2p"], [23.8, 24.6, 1, "56% I 5s, 24% C 2s"], [24.3, 27.9, 1, "49% I 5s, 28% C 2s"], [38.8, 100.1, 2, "78% F 2s"], [284.2, 435.9, 2, "100% C 1s", "DFT's"], [675.3, 1012.8, 2, "100% F 1s", "DFT's"]], "BEB_cross_section_Å²": {"10 eV": 0.15, "12 eV": 1.28, "15 eV": 3.52, "20 eV": 6.57, "30 eV": 10.5, "50 eV": 13.0, "70 eV": 13.2, "100 eV": 12.5, "200 eV": 9.53, "500 eV": 5.45, "1000 eV": 3.27}, "its_peak": {"eV": 63, "Å²": 13.3}, "BEB_rate_coefficient_for_Maxwellian_electrons_m³_per_s": {"kT = 2 eV": 6.2e-16, "kT = 3 eV": 4.4e-15, "kT = 5 eV": 2.5e-14, "kT = 10 eV": 1.1e-13}, "agreement": "Its first level, at 8.51 eV, is 3% above ωB97M-V's vertical ionisation energy without its spin–orbit shift. Its peak is 8% above that on Hartree–Fock's levels, and its rate at kT = 3 eV is 7% above theirs."}, "in_ωB97M-V": {"dipole_moment_D": 0.8, "mean_polarisability_Å³": 12.6}, "atoms_in_ωB97X-D3(BJ)_Å": "C 0.000 0.000 0.000; F 0.810 -0.749 -0.743; I 0.411 2.024 -0.074; I -0.532 -0.861 1.801", "run_times": ["ωB97X-D3(BJ) relaxations of a neutral species, with its vibrations, and its single points in four functionals and with spin–orbit coupling, and its ions at that structure, its Hartree–Fock orbitals and its dipole in small fields, in PySCF (4 atoms): 564 s on 4 vCPUs (AMD EPYC).", "ωB97X-D3(BJ) single points of a neutral and its cation, with the neutral's Hartree–Fock orbitals and G0W0 levels, in PySCF (4 atoms): 53 s on 4 vCPUs (AMD EPYC)."]}